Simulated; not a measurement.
{"formula": "Mg4SnS6", "space_group": "Cc", "property": "orbital make-up of the electronic states", "method": {"name": "r²SCAN, with Löwdin's projections of the states", "program": "our DFT code", "known_error": "In our tests on 61 crystals, our DFT code and VASP agreed within 0.05 eV on a centre and 1 point on a share nine times in ten, but another choice of orbitals often changes a share by 10 to 60% of itself, and typically moves a centre by 0.1 eV, or by 0.3 for an early metal's d and 0.7 for a metal's p."}, "notes": ["Our DFT code projects the states on free atoms' orbitals, made orthogonal by Löwdin's method, and our own script averages over energy, so counts and shares are approximate.", "A shell's centre is the mean energy of the middle 80% of its filled states, over all its element's atoms, and its marks are the means around their 10% and 90% points. Its count includes its share of the bonds, so a formally empty shell has one too.", "Energies are from the valence-band top, and states are counted down to −17 eV. A shell may have gaps between its marks, so its centre is a mean and needn't be a level. Weight in a distant band can pull a mark far out, and the centre too.", "The shares of the highest filled and the lowest empty state are means over any states that are degenerate with them. Those within 0.3 eV can differ, since a flatter band nearby can outweigh that state.", "The rest of the states lies in shells that aren't named, such as most elements' outer s, or in no orbital, as between the atoms. Most metals' empty p shells aren't projected on, so their neighbours' counts and shares take in part of that weight.", "These states are calculated without spin–orbit coupling, which would split Sn 5p.", "The remaining notes are on the crystal's structure and ground state.", "The gap in r²SCAN is typically 20 to 30% too narrow, by our tests."], "values": {"filled_shells": {"Sn 5s": {"electrons_per_atom": 1.1, "centre_eV": -8.24, "lower_mark_eV": -13.0, "upper_mark_eV": -5.3}, "Sn 5p": {"electrons_per_atom": 2.1, "centre_eV": null, "lower_mark_eV": null, "upper_mark_eV": -1.7}, "S 3p": {"electrons_per_atom": 5.1, "centre_eV": -1.77, "lower_mark_eV": -3.7, "upper_mark_eV": -0.5}}, "shares_within_0.3_eV_of_the_valence_band_top_percent": {"S 3p": 96, "Sn 5p": 1, "the rest": 3}, "shares_within_0.3_eV_of_the_conduction_band_bottom_percent": {"S 3p": 45, "Sn 5s": 36, "Sn 5p": 5, "the rest": 14}, "shares_of_the_highest_filled_state_percent": {"S 3p": 97, "the rest": 2}, "shares_of_the_lowest_empty_state_percent": {"S 3p": 40, "Sn 5s": 35, "Sn 5p": 4, "the rest": 22}}, "structure": {"cell": {"a": 11.871, "b": 7.165, "c": 12.551, "beta": 107.29}, "sites": [["Mg", "4a", 0, 0.0427, 0], ["Mg", "4a", 0.1518, 0.3853, 0.5373], ["Mg", "4a", 0.1878, 0.1742, 0.8363], ["Mg", "4a", 0.3432, 0.2374, 0.1817], ["Sn", "4a", 0.4273, 0.2707, 0.7585], ["S", "4a", 0.0393, 0.2149, 0.6472], ["S", "4a", 0.115, 0.1542, 0.3804], ["S", "4a", 0.1665, 0.2759, 0.0194], ["S", "4a", 0.3131, 0.4936, 0.3158], ["S", "4a", 0.3603, 0.2561, 0.5637], ["S", "4a", 0.3671, 0.0046, 0.3311]], "relaxed_in": "r²SCAN", "starting_structure": "a calculated one from the Alexandria database"}, "ground_state": {"method": "r²SCAN", "program": "our DFT code", "energy_above_hull_meV_per_atom": 109, "magnetic_order": "none"}, "notes_on_the_results": {"notes": ["Part of Sn 5p lies far down, among the s bands, which pull its lower mark down to −12.0 eV, and can pull its centre too, which comes out at −5.64 eV, so neither is given as a value."]}, "run_times": {"this_property": ["Our DFT code, r²SCAN single point with density of states (22 atoms, 48 k-points, 405-point k-mesh for the density of states): 86 s on 16 vCPUs (AMD EPYC)."]}}